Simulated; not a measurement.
{"formula": "KAuS5", "space_group": "Ibam", "property": "point defect", "of": {"defect": "K vacancy", "site": ["K", "4d", 0.5, 0, 0]}, "method": {"name": "r²SCAN supercell at one k-point, searched from several starting structures in PBEsol, corrected for its size, and set against HSE06's band edges", "program": "VASP 6.6.1, with our DFT code for the band edges and the permittivity, and pydefect 0.10.1 for the correction"}, "notes": ["Charges from +3 to −1 were calculated, in a supercell of 56 atoms whose images lie 10.4 Å apart. There, at one mean-value k-point, away from Γ, VASP relaxed twelve defect structures with PBEsol, and then, with r²SCAN, the best at each charge that the defect held. A relaxation stops, often at its first step in the second functional, once it is predicted to gain under 4 meV more in the first or 8 meV in the second, and that gain is counted. One that runs out of steps may have up to 50 meV left. The size correction (after Kumagai and Oba) uses a static permittivity of 5.6 to 8.1 by axis. Of two sites it is on the one that is lowest at a charge of +1, by 0.01 eV in PBEsol. Its other charges were started only there, and on another site its levels may differ.", "The remaining notes are on the crystal's structure and ground state.", "The gap in r²SCAN is typically 20 to 30% too narrow, by our tests."], "caution": "Some of these results are doubtful; see the notes after them.", "values": {"host_band_gap_eV": 2.62, "stable_charges": [0, -1], "further_charges_may_be_stable": true, "transition_levels": [{"charges": "0/-1", "above_valence_band_eV": 0.62, "below_conduction_band_eV": 2.0}], "formation_energy_with_fermi_level_at_valence_band_top_eV": {"+1": 1.71, "0": 1.29, "-1": 1.92}, "formation_energy_with_fermi_level_in_mid_gap_eV": 0.61, "growth_for_these_energies": {"favours_the_defect": "most", "chemical_potentials_from_elements_at_0_K_eV": {"K": -2.61}, "in_equilibrium_with": ["elemental S", "solid AuS from our own calculations"]}, "opposite_growth": {"chemical_potentials_from_elements_at_0_K_eV": {"K": -2.54}, "in_equilibrium_with": ["solid K₃AuS₁₃ (structure by analogy)", "solid KAuS₂ (structure by analogy)"], "adds_to_formation_energy_eV": 0.07}, "unpaired_electrons": {"0": 1, "-1": 0}}, "structure": {"cell": {"a": 8.463, "b": 10.869, "c": 15.601}, "sites": [["K", "4a", 0, 0, 0.25], ["K", "4d", 0.5, 0, 0], ["Au", "8g", 0, 0.3633, 0.25], ["S", "8j", 0.0669, 0.161, 0], ["S", "16k", 0.2006, 0.3608, 0.1493], ["S", "16k", 0.2086, 0.1795, 0.1072]], "relaxed_in": "r²SCAN", "starting_structure": "a measured one from the Crystallography Open Database"}, "ground_state": {"method": "r²SCAN", "program": "our DFT code", "energy_above_hull_meV_per_atom": 0, "magnetic_order": "none"}, "notes_on_the_results": {"notes": ["Aligned by the mean electrostatic potential, HSE06's valence-band top lies 0.36 eV below r²SCAN's, and its conduction-band bottom 0.26 eV above r²SCAN's, whose gap is 2.00 eV with the supercell's settings. These values leave out spin–orbit coupling, which narrows the ground state's gap by 0.06 eV. Unless it is said below, a deep level stays put while those edges move, so its depth changes by that edge's shift.", "No positive state was found to be stable in the gap (though the crossing (+1/0) lies only 0.41 eV inside the valence band).", "At a charge of 0, with one unpaired electron and 50% of the atoms' spin on four Au and four S, its 10 nearest S (at first 3.26 to 3.73 Å away) move about 0.05 Å inwards. At a charge of −1, its 10 nearest S (at first 3.26 to 3.73 Å away) move about 0.05 Å inwards.", "The following capture's numbers are only for information, and aren't settled, since its level may in truth be shallow. At a charge of 0 the defect can capture an electron from the conduction-band bottom, which frees 2.00 eV. The atoms then move, by 2.8 amu^½ Å in mass-weighted distance, and give 0.17 eV to phonons, so the emission peaks at 1.82 eV. Of that relaxation, 0.09 eV is the correction for the cell's size, mostly for the ions' polarisation beyond it. The motion and its forces are only those within the cell. By the forces that set off that motion, the phonons' mean energy is 25 meV, and so the Huang–Rhys factor is 6.9. That makes the band 0.15 eV wide at half its height in the cold, and 0.23 eV at 300 K. The two states' parabolas cross 4.8 eV up, which is the classical barrier to capture without light. Any error in HSE06's gap passes into these energies.", "The charge +1 would be stable if its energy weren't taken to move with the valence-band top from r²SCAN to HSE06. In our runs HSE06 gave about two thirds of such defects a positive charge, so any level near that band may be wrong, and +1 may be stable.", "With the Fermi level less than 0.70 eV below the conduction-band bottom its energy is below zero, so it would form until it had pushed the Fermi level back.", "At a charge of +1, where it isn't stable, the last carriers may be the band's own, which only so small a cell holds near the defect. The depth of the level (0/−1) is nearly all the valence-band top's move to HSE06's and the size correction, so it may in truth be shallow. HSE06 often makes so wide a gap too narrow, by a few tenths of an eV or, in the widest, by over 2 eV, so levels may lie further from one edge or both than is given, and one just inside the true gap may be missed. The edges' error also passes into the formation energies of charged states, and of those with a shallow or localised carrier."], "on_the_method": {"known_error": "This sort of defect wasn't checked systematically, but donors' levels deeper than 0.1 eV were 0.4 eV from measured ones on average, and anion vacancies' 0.6 eV; formation energies were 0.5 eV off for Schottky and Frenkel pairs, nearly all in halides, and a like calculation of neutral oxygen vacancies was 0.8 eV off."}}, "run_times": {"this_property": ["Our DFT code, r²SCAN single point (28 atoms, 16 k-points): 8 s on 4 vCPUs (AMD EPYC).", "Our DFT code, HSE06 single point (28 atoms, 16 k-points): 84 s on 32 vCPUs (Intel Xeon).", "Our DFT code, r²SCAN single point with band energies (28 atoms, 36 k-points, bands at 4 k-points): 13 s on 16 vCPUs (Intel Xeon).", "Our DFT code, r²SCAN DFPT Γ-point phonons, permittivity and Born charges with their ground state (28 atoms, 24 k-points, further k-points of its own for the field's response): 2.3 min on 16 vCPUs (AMD EPYC).", "pydefect, finite-size charge corrections, 16 runs: 2 to 3 s each on 4 vCPUs (AMD EPYC), summing to 36 s.", "Its runs, timed or not, include those on the perfect crystal, and any on an element, but not those behind its hull of competing phases."]}}